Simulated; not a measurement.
{"formula": "VFe", "space_group": "Pm-3m", "property": "Raman spectrum", "method": {"name": "harmonic modes at Γ, from force constants by displacements in r²SCAN", "program": "The DFT code, with our own scripts for the modes and their symmetries", "known_error": "In our tests on 8 metals, half of 23 measured Raman lines were met within 2.1%, but three were 13 to 15% off."}, "notes": ["Scattering by magnons is left out.", "The k-points can move a metal's low modes far: in our tests a denser mesh raised one by half in one metal, and made a large imaginary one real in another.", "The remaining notes are on the crystal's structure and ground state.", "r²SCAN puts the magnetic metals Cr, Fe and Co too low in energy beside many of their compounds, so one that has been made can seem unstable, most of all where that element is among its competing phases.", "r²SCAN can give a metal moments that are too large, or that the real one lacks, and can choose the wrong order."], "caution": "The crystal's structure or ground state is in some doubt; see the notes after the results.", "structure": {"cell": {"a": 2.935}, "sites": [["V", "1a", 0, 0, 0], ["Fe", "1b", 0.5, 0.5, 0.5]], "relaxed_in": "r²SCAN", "starting_structure": "a measured one from the Crystallography Open Database"}, "values": {"lines_allowed_by_symmetry": 0, "strongest_line_cm-1": null, "strongest_line_percent_of_area": null, "strongest_line_efficiency_1e-9_per_cm_per_sr": 0, "total_efficiency_1e-9_per_cm_per_sr": 0, "lines": [], "optical_modes_by_where_symmetry_allows_them": {"infrared": "T1u"}}, "ground_state": {"method": "r²SCAN", "program": "dft", "energy_above_hull_meV_per_atom": 55, "magnetic_order": "ferrimagnetic"}, "notes_on_the_results": {"notes": ["There is no first-order Raman line. Weaker scattering by pairs of phonons isn't calculated.", "A separate calculation of its harmonic spectrum, by frozen waves, found no imaginary mode at its own wavevectors.", "The remaining notes are on the crystal's structure and ground state.", "Learned potentials relaxed some other structures of this formula and put them higher, and DFT didn't calculate them, so one may still be lower."]}, "run_times": {"this_property": ["r²SCAN finite-difference Γ-point phonons with their ground state (2 atoms, 8,788 k-points, spin-polarised): 25 s on 16 vCPUs (AMD EPYC)."]}}